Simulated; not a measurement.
{"material": "Rh(111) on HfO₂(−111) (baddeleyite structure)", "family": "metal films on oxides and halides", "design": {"metal": "Rh(111)", "substrate": "HfO2(-111)"}, "interface": "Rh(111) on HfO₂(−111) (baddeleyite structure)", "metal_structure": "fcc", "model": "A clean film on a clean face, at 0 K. It is strained to a common cell with at least six of its atoms to a layer, and never to a smaller one or a multiple of that, even where the two lattices match, so it usually meets the face at many different sites. The work of adhesion is the work to part them, or twice the metal's surface energy if that is less. The contact angle follows from it by the Young–Dupré equation.", "method": "r²SCAN+rVV10 with PAW at 450 eV, in the DFT code. The learned potential PET-MAD searched for the face's reconstruction and the film's placing, and DFT relaxed the lowest that it found, with the ceramic's lower half held and the film's outer layers rigid. There is no dipole correction. Each material's crystal and surface energy, and an insulator's band edges, were calculated once beforehand, and aren't among this design's timed runs.", "check_against_measurements": {"summary": "The work of adhesion was compared with published wetting, mostly read at second hand (Harding 1970, Ogino 1973, Li 1992, Gladkikh 2015, and others). Nearly all is of liquid drops, whose works were divided by 0.78, the median ratio of the liquids' measured tensions to the calculated surface energies. On 46 pairs, changes were 0.73 J/m² off, against 0.84 for predicting none, but changes of substrate alone were no better than predicting none, and Fe, Co and Ni on silica came out about 1 J/m² too low. So the least change is supported only for a change of metal. A single contact angle, fitted to all pairs, does better, at 0.60. Pairs that reacted in the laboratory were left out, though some are allowed here, such as Ti on MgO. The angle was not scored, and the height and the barrier are unchecked. Three pairs that were found later, on Y₂O₃ and BaTiO₃, were missed by 0.4 to 0.6 J/m², and leave those figures nearly as they are. Only 16 of the listed crystals were compared, so the rest are unchecked, as are films of Sb, Bi and compounds.", "properties": {"work of adhesion": {"bar": "missed, with an error in a change of 0.73 J/m² where at most 0.45 was allowed, and 73% of signs right where 80% were needed", "least_change_taken_as_resolved": "0.8 J/m²"}}, "failed": {"a work of adhesion's change between two substrates": "an error in a change of 0.68 J/m², against a bar of 0.45 and 0.60 for predicting no change"}}, "work_of_adhesion_J_per_m2": 1.47, "work_to_part_J_per_m2": 1.47, "work_to_part_before_sides_relax_J_per_m2": 1.91, "work_to_part_by_PET_MAD_J_per_m2": 0.92, "given_back_as_sides_relax_J_per_m2": {"film": 0.17, "ceramic": 0.27}, "contact_angle_degrees": 117, "metal_surface_energy_J_per_m2": 2.67, "ceramic_surface_energy_mean_of_both_faces_J_per_m2": 1.49, "first_layer_above_highest_ceramic_atom_angstrom": 1.79, "first_layer_to_nearest_ceramic_atom": {"Rh–O": {"least_angstrom": 1.98, "mean_angstrom": 2.54, "film_atoms": 7, "film_atoms_near_the_least": 3, "near_means_within_angstrom": 0.35}, "Rh–Hf": {"least_angstrom": 2.71, "mean_angstrom": 3.19, "film_atoms": 7, "film_atoms_near_the_least": 1, "near_means_within_angstrom": 0.35}}, "in_the_top_angstrom_of_a_cell_of_the_bare_face": "4 O and 1 Hf", "area_angstrom2": 43.7, "film_principal_strains": [0.0622, -0.0552], "angle_as_laid_between_film_shortest_in_plane_bond_and_face_shortest_repeat_degrees": 21.4, "k_mesh": [4, 4, 1], "electron_barrier_with_HSE06_edges_eV": 2.35, "ceramic_HSE06_gap_on_its_mesh_eV": 5.71, "barrier_range_over_the_middle_atoms_eV": 0.82, "barrier_definition": "The bulk's HSE06 conduction edge, lined up on the electrostatic potential at the slab's middle atoms, less the slab's r²SCAN+rVV10 Fermi level. The range is the span of those atoms' line-ups. That span is between single sites of a thin, relaxed slab, and isn't the mean's error. In 173 test designs the innermost atoms alone moved the mean by at most about 0.25 eV.", "bulk_HSE06_and_r2SCAN_edges_seconds_on_16_CPUs": 60, "crystals": ["HfO₂ is indexed in P21/c, with a = 5.092 Å, b = 5.184 Å, c = 5.259 Å, β = 99.3°, as DFT relaxed it."], "structure_relaxed_by_PET_MAD": {"cell_angstrom": [[6.702, 0.0, 0.0], [3.222, 6.513, 0.0], [0.0, 0.0, 28.007]], "elements": ["O", "O", "O", "Hf", "O", "Hf", "Hf", "O", "Hf", "O", "O", "O", "O", "O", "O", "Hf", "O", "Hf", "Hf", "O", "Hf", "O", "O", "O", "O", "O", "O", "Hf", "O", "Hf", "Hf", "O", "Hf", "O", "O", "O", "Rh", "Rh", "Rh", "Rh", "Rh", "Rh", "Rh", "Rh", "Rh", "Rh", "Rh", "Rh", "Rh", "Rh", "Rh", "Rh", "Rh", "Rh", "Rh", "Rh", "Rh", "Rh", "Rh", "Rh", "Rh", "Rh", "Rh", "Rh"], "positions_angstrom": [[1.703, 1.59, 5.5], [4.651, 2.442, 5.941], [3.186, 5.781, 6.031], [6.648, 1.502, 6.378], [6.795, 3.618, 6.38], [4.805, 4.388, 6.647], [8.106, 5.097, 6.925], [6.168, 5.974, 6.684], [3.057, 1.513, 6.936], [2.854, 3.661, 7.434], [5.052, 0.548, 7.64], [1.117, 1.445, 7.983], [5.04, 4.091, 8.615], [7.821, 4.788, 8.985], [3.332, 1.727, 9.221], [3.088, 3.913, 9.527], [3.292, 5.942, 9.63], [4.828, 0.314, 9.787], [1.358, 0.984, 9.957], [6.119, 1.882, 10.118], [6.309, 3.896, 10.228], [6.092, 6.081, 10.526], [1.595, 3.014, 10.797], [4.37, 3.777, 11.154], [8.289, 6.4, 11.798], [1.123, 0.72, 12.141], [6.566, 4.143, 12.337], [6.303, 6.322, 12.658], [3.264, 1.844, 12.9], [8.022, 2.717, 12.911], [4.621, 3.377, 13.143], [2.611, 4.205, 13.469], [9.541, 6.304, 13.421], [6.166, 2.013, 13.675], [4.784, 5.363, 13.794], [7.608, 6.19, 14.174], [9.501, 6.683, 16.148], [7.125, 5.762, 16.054], [11.449, 4.812, 15.908], [9.046, 3.836, 15.888], [9.897, 9.298, 15.769], [14.203, 8.576, 16.107], [11.866, 7.589, 15.94], [10.968, 6.321, 18.204], [8.587, 5.354, 18.193], [6.226, 4.428, 18.08], [10.544, 3.58, 18.139], [11.392, 9.127, 18.065], [9.0, 8.226, 18.228], [13.344, 7.22, 18.197], [12.456, 5.958, 20.32], [10.08, 5.027, 20.32], [7.705, 4.097, 20.32], [5.33, 3.166, 20.32], [12.879, 8.749, 20.32], [10.504, 7.819, 20.32], [8.129, 6.888, 20.32], [9.571, 6.578, 22.507], [7.196, 5.648, 22.507], [11.523, 4.717, 22.507], [9.148, 3.787, 22.507], [9.994, 9.37, 22.507], [14.321, 8.439, 22.507], [11.946, 7.508, 22.507]]}, "structure_relaxed_by_DFT": {"cell_angstrom": [[6.702, 0.0, 0.0], [3.222, 6.513, 0.0], [0.0, 0.0, 28.007]], "elements": ["O", "O", "O", "Hf", "O", "Hf", "Hf", "O", "Hf", "O", "O", "O", "O", "O", "O", "Hf", "O", "Hf", "Hf", "O", "Hf", "O", "O", "O", "O", "O", "O", "Hf", "O", "Hf", "Hf", "O", "Hf", "O", "O", "O", "Rh", "Rh", "Rh", "Rh", "Rh", "Rh", "Rh", "Rh", "Rh", "Rh", "Rh", "Rh", "Rh", "Rh", "Rh", "Rh", "Rh", "Rh", "Rh", "Rh", "Rh", "Rh", "Rh", "Rh", "Rh", "Rh", "Rh", "Rh"], "positions_angstrom": [[1.703, 1.59, 5.5], [4.651, 2.442, 5.941], [3.186, 5.781, 6.031], [6.648, 1.502, 6.378], [6.795, 3.618, 6.38], [4.805, 4.388, 6.647], [8.106, 5.097, 6.925], [6.168, 5.974, 6.684], [3.057, 1.513, 6.936], [2.854, 3.661, 7.434], [5.052, 0.548, 7.64], [1.117, 1.445, 7.983], [5.04, 4.091, 8.615], [7.821, 4.788, 8.985], [3.332, 1.727, 9.221], [3.088, 3.913, 9.527], [3.292, 5.942, 9.63], [4.828, 0.314, 9.787], [1.358, 0.984, 9.957], [6.108, 1.879, 10.118], [6.307, 3.891, 10.231], [6.079, 6.074, 10.496], [1.588, 3.013, 10.78], [4.364, 3.8, 11.148], [8.284, 6.321, 11.751], [1.107, 0.706, 12.115], [6.565, 4.112, 12.333], [6.288, 6.3, 12.623], [3.268, 1.829, 12.781], [8.014, 2.689, 12.912], [4.622, 3.337, 13.138], [2.596, 4.161, 13.52], [9.537, 6.277, 13.378], [6.142, 1.964, 13.624], [4.765, 5.342, 13.734], [7.599, 6.193, 14.106], [9.541, 6.712, 16.054], [7.155, 5.808, 15.992], [11.496, 4.842, 15.834], [9.083, 3.897, 15.787], [9.928, 9.34, 15.724], [14.236, 8.593, 16.0], [11.899, 7.641, 15.902], [11.012, 6.32, 18.117], [8.628, 5.368, 18.1], [6.261, 4.444, 18.006], [10.582, 3.58, 18.051], [11.428, 9.149, 18.009], [9.04, 8.232, 18.143], [13.385, 7.247, 18.119], [12.495, 5.962, 20.226], [10.12, 5.032, 20.226], [7.744, 4.101, 20.226], [5.369, 3.171, 20.226], [12.918, 8.754, 20.226], [10.543, 7.823, 20.226], [8.168, 6.893, 20.226], [9.61, 6.582, 22.414], [7.235, 5.652, 22.414], [11.562, 4.722, 22.414], [9.187, 3.791, 22.414], [10.034, 9.374, 22.414], [14.36, 8.443, 22.414], [11.985, 7.513, 22.414]]}, "run_times": ["search of a film's placings with PET-MAD (64 atoms): 64 s on 16 vCPUs (AMD EPYC).", "r²SCAN+rVV10 relaxation of a slab, 5 runs (28 to 64 atoms): 32 to 437 s each on 16 vCPUs (AMD EPYC, Intel Xeon).", "r²SCAN+rVV10 levels of a slab (64 atoms): 60 s on 16 vCPUs (AMD EPYC)."]}